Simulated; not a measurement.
{"formula": "Bi2Te2O5(TeO3)2", "space_group": "P2_1/c", "property": "surface energy and band edges", "of": {"face": "(0 1 0)", "termination": "2 O, with O at 0.41 Å beneath it as cut"}, "method": {"name": "r²SCAN on a slab", "program": "dft"}, "notes": ["The cut breaks 6.0 Bi–O (2.23 to 2.51 Å) and 3.0 Te–O (1.87 to 1.89 Å) bonds per nm², for the two new faces together.", "The slab is bare and stoichiometric. A learned potential (PET-OMat) chose its cut and starting positions, from which r²SCAN relaxed it, with its middle held.", "The values leave out spin–orbit coupling.", "The remaining notes are on the crystal's structure and ground state.", "Without spin–orbit coupling, the gap in r²SCAN of a compound of Pb, Bi or Po can be far wider than the real one, as it is in PbTe and Bi₂Te₃.", "With spin–orbit coupling a gap in r²SCAN is usually too narrow, so it needn't be nearer the real one than the gap without."], "caution": "Some of these results are doubtful; see the notes after them.", "values": {"surface_energy_J_per_m2": null, "ionisation_energy_eV": null, "electron_affinity_eV": null}, "structure": {"cell": {"a": 7.019, "b": 8.015, "c": 19.64, "beta": 105.76}, "sites": [["Bi", "4e", 0.143, 0.1183, 0.0778], ["Bi", "4e", 0.347, 0.6106, 0.915], ["Te", "4e", 0.0351, 0.1643, 0.2542], ["Te", "4e", 0.1827, 0.6431, 0.0722], ["Te", "4e", 0.3395, 0.1197, 0.926], ["Te", "4e", 0.4874, 0.0846, 0.7424], ["O", "4e", 0.0571, 0.6762, 0.9702], ["O", "4e", 0.0637, 0.6466, 0.3444], ["O", "4e", 0.0991, 0.0717, 0.958], ["O", "4e", 0.2062, 0.5226, 0.7666], ["O", "4e", 0.2077, 0.154, 0.7493], ["O", "4e", 0.2439, 0.169, 0.3925], ["O", "4e", 0.321, 0.6544, 0.5836], ["O", "4e", 0.3673, 0.519, 0.0373], ["O", "4e", 0.3856, 0.6033, 0.1885], ["O", "4e", 0.4616, 0.1724, 0.0218], ["O", "4e", 0.4765, 0.224, 0.6649]], "relaxed_in": "r²SCAN", "starting_structure": "a measured one from the Crystallography Open Database", "slab": {"atoms": 204, "thickness_A": 24.0, "surface_cell": {"a": 7.02, "b": 18.98, "gamma": 95.1}}}, "ground_state": {"method": "r²SCAN", "program": "dft", "energy_above_hull_meV_per_atom": 0, "magnetic_order": "none"}, "notes_on_the_results": {"notes": ["More than 3.5 Å below the face, neighbouring atoms move 0.5 Å against each other as the slab relaxes, so it may no longer be a piece of this crystal. So its figures are unreliable, and none is given as a value.", "The remaining notes are on the crystal's structure and ground state.", "The ground state's band edges weren't searched for again with spin–orbit coupling, so its gap with that may be too wide."], "on_the_method": {"known_error": "None applies, since it gives no value."}}, "run_times": {"this_property": ["The learned potential PET-OMat, first guess at the structure, which DFT may not use (68 atoms): 16 s on 4 vCPUs (AMD EPYC).", "The learned potential PET-OMat, screening and relaxations of candidate slabs, 6 runs: from 8 s (at most 128 atoms) to 13 min (at most 200 atoms, 9 faces) on 16 vCPUs, summing to 28 min.", "r²SCAN relaxation in a fixed cell, 9 runs (cell with vacuum): from 1.9 min (136 atoms, 3 k-points, 9 steps) to 5.2 min (136 atoms, 6 k-points, 9 steps) on 16 vCPUs (AMD EPYC), summing to 34 min.", "r²SCAN single point, 14 runs: from 16 s (68 atoms, 12 k-points) to 3.4 min (204 atoms, 6 k-points, cell with vacuum) on 16 vCPUs (AMD EPYC), summing to 16 min.", "r²SCAN single point with band energies, 6 runs: from 16 s (68 atoms, 9 k-points, bands at 1 k-point) to 6.7 min (204 atoms, 6 k-points, bands at 11 k-points, cell with vacuum) on 16 vCPUs (AMD EPYC), summing to 22 min.", "HSE06 single point with band energies (68 atoms, 4 k-points, bands at 3 k-points): 75 s on 32 vCPUs (AMD EPYC).", "HSE06 single point (68 atoms, 4 k-points, cell with vacuum): 1.8 min on 16 vCPUs (AMD EPYC).", "HSE06 single point (136 atoms, 2 k-points, cell with vacuum): 90 min on 32 vCPUs (AMD EPYC).", "Together these used 76 vCPU-hours.", "These runs were for 5 cuts of its faces together."]}}